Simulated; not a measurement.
{"formula": "SiC", "space_group": "P3m1", "property": "Seebeck coefficient against doping and temperature", "of": {"carriers": "holes"}, "method": {"name": "Boltzmann equation at a constant relaxation time, on r²SCAN's bands with spin–orbit coupling", "program": "Our DFT code and BoltzTraP2 26.3.1", "known_error": "In our only tests with gaps over 1 eV in r²SCAN, on three oxides and TiCoSb, whose gaps reach 2.2 eV, it fell short of all 14 measured coefficients, typically by a third. Our checks add no k-points between the lines that a note describes, so a value can occasionally be off by several times what they show, above all where many bands cross near an edge, as in a supercell."}, "notes": ["Each mass is that of one parabolic band with as many holes and the same conductivity or Seebeck coefficient.", "The values without an axis are for grains of all orientations side by side.", "While one sign of carrier conducts, the coefficient depends on how the relaxation time changes with energy, and not on its length. The second set of values has scattering in proportion to the density of states, which in doped crystals missed measurements by more, nearly always falling short, and sometimes had the wrong sign.", "The highest power factor is sought among the dopings of 10¹⁷ to 10²¹ per cm³ that give the coefficient the carriers' own sign, and leave the Fermi level within 0.5 eV of the gap.", "Doping only moves the Fermi level in the static crystal's bands, which is crude at 10²¹ per cm³. Phonon drag and polarons are left out, and whether the crystal can be so doped or so heated isn't calculated.", "The remaining notes are on the crystal's structure and ground state.", "The gap in r²SCAN is typically 20 to 30% too narrow, by our tests."], "caution": "The crystal's structure or ground state is in some doubt; see the notes after the results.", "values": {"net_doping_per_cm3": [1e+18, 1e+19, 1e+20, 1e+21], "seebeck_coefficient_microvolt_per_K": {"300 K": [601, 403, 213, 70], "600 K": [692, 494, 298, 120], "900 K": [742, 543, 346, 159]}, "seebeck_coefficient_with_scattering_by_density_of_states_microvolt_per_K": {"300 K": [553, 356, 169, 49], "600 K": [643, 445, 252, 88], "900 K": [694, 496, 300, 121]}, "seebeck_coefficient_by_axis_microvolt_per_K": {"a": {"300 K": [600, 402, 210, 68], "600 K": [690, 492, 296, 122], "900 K": [743, 545, 348, 164]}, "c": {"300 K": [603, 407, null, null], "600 K": [null, null, null, null], "900 K": [null, null, null, null]}}, "conductivity_over_relaxation_time_1e18_per_ohm_m_s": {"300 K": [0.019, 0.19, 1.9, 20], "600 K": [0.019, 0.19, 1.9, 20], "900 K": [0.019, 0.19, 1.9, null]}, "conductivity_over_relaxation_time_by_axis_1e18_per_ohm_m_s": {"a": {"300 K": [0.023, 0.23, 2.3, 23], "600 K": [0.023, 0.23, 2.3, 23], "900 K": [0.023, 0.23, 2.3, 22]}, "c": {"300 K": [0.011, 0.11, null, null], "600 K": [null, null, null, null], "900 K": [null, null, null, null]}}, "fermi_level_below_the_valence_band_top_eV": {"300 K": [-0.11, -0.05, 0.02, 0.16], "600 K": [-0.28, -0.16, -0.03, 0.15], "900 K": [-0.47, -0.29, -0.11, 0.12]}, "conductivity_mass_in_electron_masses": {"300 K": [1.5, 1.5, 1.5, 1.4], "600 K": [1.5, 1.5, 1.4, 1.4], "900 K": [1.5, 1.5, 1.5, null]}, "seebeck_mass_in_electron_masses": {"300 K": [2.3, 2.3, 2.3, 2.4], "600 K": [2.3, 2.3, 2.3, 2.3], "900 K": [2.3, 2.3, 2.3, 2.2]}, "highest_power_factor_over_relaxation_time_1e10_W_per_m_K2_s": {"300 K": 11, "600 K": 29, "900 K": null}, "doping_at_that_power_factor_per_cm3": {"300 K": 4e+20, "600 K": 7e+20, "900 K": null}, "seebeck_coefficient_at_that_power_factor_microvolt_per_K": {"300 K": 118, "600 K": 144, "900 K": null}, "gap_of_these_bands_eV": 2.37}, "structure": {"cell": {"a": 3.078, "c": 25.182}, "sites": [["Si", "1a", 0, 0, 0], ["Si", "1a", 0, 0, 0.2001], ["Si", "1a", 0, 0, 0.4001], ["Si", "1a", 0, 0, 0.6002], ["Si", "1b", "1/3", "2/3", 0.1001], ["Si", "1b", "1/3", "2/3", 0.5002], ["Si", "1b", "1/3", "2/3", 0.8001], ["Si", "1c", "2/3", "1/3", 0.3001], ["Si", "1c", "2/3", "1/3", 0.7], ["Si", "1c", "2/3", "1/3", 0.9001], ["C", "1a", 0, 0, 0.075], ["C", "1a", 0, 0, 0.275], ["C", "1a", 0, 0, 0.4751], ["C", "1a", 0, 0, 0.6752], ["C", "1b", "1/3", "2/3", 0.1753], ["C", "1b", "1/3", "2/3", 0.5754], ["C", "1b", "1/3", "2/3", 0.8753], ["C", "1c", "2/3", "1/3", 0.3753], ["C", "1c", "2/3", "1/3", 0.775], ["C", "1c", "2/3", "1/3", 0.9751]], "relaxed_in": "r²SCAN", "starting_structure": "a measured one from the Crystallography Open Database"}, "ground_state": {"method": "r²SCAN", "program": "our DFT code", "energy_above_hull_meV_per_atom": 0, "magnetic_order": "none"}, "notes_on_the_results": {"notes": ["The bands have a gap of 2.37 eV, against a gap of 2.37 eV without spin–orbit coupling.", "The sums count the calculated bands' states within 1.2 eV of the band edges, with BoltzTraP2's limit on the Fermi function's argument (fd._FD_XMAX) set to 60. For the second set, our script finds the mean squared velocity at each energy in bins of 0.005 meV, on up to eight randomly shifted k-meshes.", "BoltzTraP2 interpolated the bands from 630 k-points that symmetry leaves distinct, and misses further points near the edges by about 4 meV. The crystal's lattice planes lie up to 25.2 Å apart, so each k-point near a band edge was put on a line of 16 across the zone, at right angles to those planes. As a check, the sums were repeated with lines of half as many, and with a Fourier series that is smoother from one line to the next, each time with other random shifts. That changes the given tables of Seebeck coefficients and conductivities by 5% or less, with a coefficient's size taken as at least 86 μV/K and at most 500. Any that it changes by over 5%, or doesn't give, is null, as is an axis's coefficient wherever its conductivity is. So is any mass or power factor that rests on one, or itself changes by over 10%, or whose best doping isn't settled.", "The remaining notes are on the crystal's structure and ground state.", "Another structure of this formula is level with the crystal within the error of its estimate. The estimate rests on a stored DFT result in VASP's r²SCAN, shifted by a fit to the scale of our DFT code's r²SCAN. Only the shift depends on a structure that a learned potential relaxed."]}, "run_times": {"this_property": ["Our DFT code, r²SCAN+SOC single point with band energies, 6 runs (20 atoms, 64 k-points): from 18 s (bands at 27 k-points) to 4.7 min (bands at 172 k-points) on 16 vCPUs, summing to 10 min.", "BoltzTraP2, band interpolation and Boltzmann transport, 3 runs (20 atoms, 50 bands): from 71 s (326 irreducible k-points) to 3.7 min (630 irreducible k-points) on 4 vCPUs (AMD EPYC), summing to 8.0 min.", "Together these used 3.3 vCPU-hours."]}}